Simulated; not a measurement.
{"formula": "FeCr2O4", "space_group": "I4_1/amd", "property": "dielectric response", "method": {"name": "r²SCAN+U (U = 2.5 eV on Fe and 1 eV on Cr) finite displacements for the vibrations and the Born charges, by forces and Berry phases, and HSE06 perturbation theory for the electronic permittivity, at 0 K, in its magnetic order", "program": "dft", "known_error": "In our tests of this method on magnetic insulators in which HSE06 gave a value, most of them with a U, the electronic permittivity was typically 5% from the measured one (12 crystals, whose mean errors reached 10%), and the static one typically 7% (15, many measured at room temperature, whose mean errors reached 21%)."}, "notes": ["Perturbation theory here doesn't take r²SCAN with spin, so the electronic permittivity is HSE06's, on the same structure.", "The indices and the reflectance, at normal incidence, hold well below the gap and above the vibrations, and the polarisability is by Clausius and Mossotti's relation. A single permittivity is a mean over directions, and the single index and the reflectance follow from the mean electronic permittivity. The principal indices are listed lowest first, and the birefringence is their spread.", "Tensors have x along a and y in the plane of a and b, and a Born tensor is that of the atom at its site's listed position, with a row for each direction of the field.", "The listed frequencies are harmonic, at Γ and transverse, with each degenerate set given once. Stability away from Γ wasn't calculated.", "The remaining notes are on the crystal's structure and ground state.", "In our tests on oxides, the gap in r²SCAN with a U missed measured ones by 0.5 eV on average, and was about as often too wide as too narrow.", "r²SCAN+U can choose the wrong magnetic order, or give one to a crystal that really has none.", "With a U, an order of the d orbitals can distort a crystal far more than it really does."], "caution": "The crystal's structure or ground state is in some doubt; see the notes after the results.", "values": {"static_permittivity": 15.0, "electronic_permittivity": 4.87, "ionic_permittivity": 10.2, "refractive_index": 2.21, "principal_refractive_indices": [2.109, 2.254, 2.254], "birefringence": 0.145, "reflectance_below_the_gap": 0.142, "electronic_polarisability_Å3_per_formula_unit": 9.96, "static_permittivity_tensor": [[17.9, 0, 0], [0, 17.9, 0], [0, 0, 9.3]], "electronic_permittivity_tensor": [[5.08, 0, 0], [0, 5.08, 0], [0, 0, 4.45]], "born_charges_e": [{"site": "Fe", "mean": 2.85, "tensor": [[3.15, 0, 0], [0, 3.15, 0], [0, 0, 2.24]]}, {"site": "Cr", "mean": 3.25, "tensor": [[2.92, 0, 0], [0, 3.77, -0.86], [0, -0.83, 3.07]]}, {"site": "O", "mean": -2.34, "tensor": [[-2.36, 0, 0], [0, -2.57, -0.07], [0, 0, -2.1]]}], "infrared_active_frequencies_cm-1": [152, 197, 222, 380, 397, 438, 457, 458, 569, 595], "permittivity_that_each_adds": [4.42, 0.0, 0.12, 0.97, 0.13, 0.12, 2.6, 1.1, 0.44, 0.26], "other_optical_frequencies_cm-1": [162, 205, 207, 319, 327, 419, 420, 446, 448, 448, 472, 475, 476, 495, 518, 592, 593, 643, 680], "highest_polar_longitudinal_frequency_cm-1": 708}, "measured": ["The measured highest Raman-active phonon that isn't an LO mode is 674 cm⁻¹, the A1g mode, at room temperature, by Raman spectroscopy, on a single crystal (D’Ippolito et al., Journal of Raman Spectroscopy, 2015).", "A measured frequency includes anharmonicity, which a harmonic one leaves out, and a mode that the measurement doesn't see can lie higher.", "Measured on FeCr2O4 (chromite, Fd-3m): refractive index 2.16 (at 589 nm, cubic).", "Measured on FeCr2O4 (chromite, Fd-3m): refractive index 2.1 (at 589 nm).", "Measured on FeCr2O4 (chromite, Fd-3m): static permittivity 11.", "Measured on FeCr2O4 (chromite, Fd-3m): static permittivity 15.5."], "structure": {"origin_choice": 2, "cell": {"a": 5.895, "c": 8.522}, "sites": [["Fe", "4a", 0, 0.75, 0.125], ["Cr", "8d", 0, 0, 0.5], ["O", "16h", 0, 0.0228, 0.2658]], "relaxed_in": "r²SCAN+U (U = 2.5 eV on Fe and 1 eV on Cr)", "starting_structure": "a measured one from the Crystallography Open Database"}, "ground_state": {"method": "r²SCAN+U", "program": "dft", "energy_above_hull_meV_per_atom": 0, "magnetic_order": "ferrimagnetic"}, "notes_on_the_results": {"notes": ["Of the 10.2 that the ions add to the mean permittivity, 4.42 comes from the vibration at 152 cm⁻¹ (kinetic energy 65% Fe, 19% Cr and 16% O), 2.60 from that at 457 cm⁻¹ (62% O and 37% Cr) and 1.10 from that at 458 cm⁻¹ (68% O and 32% Cr). The polar vibrations' mean frequency, weighted by what each adds and taken over inverse squares, is 214 cm⁻¹.", "The lowest optical vibration's kinetic energy is 65% Fe, 19% Cr and 16% O, and the highest one's 100% O.", "The structure's symmetry forbids piezoelectricity.", "For comparison, the crystal was relaxed again and calculated wholly in PBEsol, with a U of 2.8 eV on Cr and 3.5 eV on Fe. Its volume there is 0.8% smaller. That gives a mean electronic permittivity of 6.09 and a static one of 14.9, with the lowest vibration at 163 cm⁻¹. That relaxation, and any run in PBEsol with phonons or Berry phases, count in this record's times, but not in its values.", "The remaining notes are on the crystal's structure and ground state.", "The crystal's relaxation began in space group Fd-3m with 14 atoms in the primitive cell, and didn't keep that symmetry.", "Learned potentials relaxed some other structures of this formula and put them higher, and DFT didn't calculate them, so one may still be lower.", "The lowest calculated mixture of competing phases rests on the fitted energy of Fe, with which that metal's compounds are usually off by 0.1 eV for each of its atoms, and seldom by over 0.3. Alloys and other metal-rich compounds of Fe are left out in r²SCAN+U, and one of them might lower the mixture."]}, "run_times": {"this_property": ["r²SCAN+U finite-difference Γ-point phonons with their ground state (14 atoms, 5×5×5 k-mesh, spin-polarised): 2.5 min on 16 vCPUs (AMD EPYC).", "r²SCAN+U single point with Berry-phase polarisation, 6 runs (14 atoms, 5×5×5 k-mesh, spin-polarised): 38 to 93 s each on 4 vCPUs (AMD EPYC), summing to 7.8 min.", "r²SCAN+U single point with Berry-phase polarisation, 3 runs (14 atoms, 5×5×5 k-mesh, spin-polarised): 46 to 67 s each on 16 vCPUs (AMD EPYC), summing to 2.7 min.", "HSE06 single point (14 atoms, 3×3×3 k-mesh, spin-polarised): 69 s on 16 vCPUs (AMD EPYC).", "HSE06 DFPT permittivity and Born charges with their ground state (14 atoms, 3×3×3 k-mesh, spin-polarised): 4.8 min on 16 vCPUs (AMD EPYC).", "PBEsol+U single point, 4 runs (14 atoms, 75 k-points, spin-polarised): from 5 s (light settings) to 8 s on 4 vCPUs (AMD EPYC), summing to 26 s.", "PBEsol+U search for the lowest filling of the orbitals, 2 runs (14 atoms, 16 k-points, spin-polarised, light settings): 3 to 11 s each on 4 vCPUs (AMD EPYC).", "PBEsol+U relaxation (14 atoms, 75 k-points, spin-polarised, 6 steps): 10 s on 4 vCPUs (AMD EPYC).", "PBEsol+U relaxation (14 atoms, 245 k-points, spin-polarised, 2 steps): 9 s on 16 vCPUs (AMD EPYC).", "PBEsol+U single point with band energies, 4 runs (14 atoms, 245 k-points, spin-polarised): from 7 s (bands at 7 k-points) to 15 s (bands at 61 k-points) on 4 vCPUs (AMD EPYC), summing to 42 s.", "PBEsol+U DFPT Γ-point phonons, permittivity and Born charges with their ground state (14 atoms, 5×5×5 k-mesh, spin-polarised): 3.9 min on 16 vCPUs (AMD EPYC).", "Together these used 4.7 vCPU-hours."]}}